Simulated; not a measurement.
{"formula": "HoAu", "space_group": "Cmcm", "property": "relaxed structure and formation energy", "method": {"name": "r²SCAN", "program": "our DFT code", "known_error": "On compounds of trivalent lanthanides with 4f in the core in our tests, it missed measured volumes by 1.5% and five formation enthalpies by 0.1 eV per atom on average. Its competing phases and elements may have used one too. Put on one zero, their energies agreed within 0.13 meV per atom in nine of ten, but about one magnetic run in fifty ended in another state."}, "notes": ["A learned potential took the relaxation's first steps, and DFT finished it. No distortion of lower symmetry was looked for, except any that an order of spins or orbitals brings, so the crystal may be unstable against one.", "The values with spin–orbit coupling rest on a further run, with no atom moved. All the others leave it out. The coupling's change in the states at the Fermi level is from a coarse mesh of k-points, which in our tests left it up to 0.06 per eV per atom off.", "The hull is built from a list of measured and predicted phases of these elements, in the same method. Most of those were relaxed by a learned potential and then loosely by DFT, which in a few left the potential's cell as it was.", "The states at the Fermi level are averaged over about 0.1 eV.", "Ho is calculated as trivalent, with its 4f electrons held in the core, so their moment and levels are left out. Its PAW file is pslibrary's, regenerated with an added f projector that was set by agreement with VASP.", "Its values with spin–orbit coupling are our DFT code's without it, plus the changes that VASP finds in r²SCAN, since our DFT code can't add it with our PAW files that hold 4f electrons in the core."], "structure": {"cell": {"a": 3.697, "b": 10.863, "c": 4.606}, "sites": [["Ho", "4c", 0, 0.1384, 0.25], ["Au", "4c", 0, 0.4113, 0.25]], "relaxed_in": "r²SCAN", "before_relaxation": {"source": "a calculated one from the Materials Project", "space_group": "Cmcm", "cell": {"a": 3.708, "b": 10.842, "c": 4.617}, "sites": [["Ho", "4c", 0, 0.1387, 0.25], ["Au", "4c", 0, 0.4114, 0.25]]}}, "values": {"formation_energy_eV_per_atom": -0.986, "energy_above_hull_meV_per_atom": 0, "band_gap_eV": 0.0, "states_at_fermi_level_per_eV_per_atom": 0.65, "unenhanced_sommerfeld_coefficient_mJ_per_K2_per_mol_of_atoms": 1.52, "density_g_per_cm3": 12.99, "volume_Å3_per_atom": 23.13, "magnetic_order_without_4f_moments": "none", "formation_energy_with_spin_orbit_eV_per_atom": -0.996, "band_gap_with_spin_orbit_eV": 0.0, "states_at_fermi_level_with_spin_orbit_per_eV_per_atom": 0.63, "dimensions_of_bonding": 3, "is_polar": false, "nearest_neighbours_Å": {"Ho–Au": 2.96}, "neighbours": {"Ho": "7 Au (1 at 2.96, 4 at 3.00 and 2 at 3.08 Å) and 8 Ho (2 at 3.70, 2 at 3.79 and 4 at 3.82 Å)", "Au": "7 Ho (1 at 2.96, 4 at 3.00 and 2 at 3.08 Å) and 2 Au at 3.00 Å"}, "lowest_mixture_of_other_formulas": [{"formula": "Ho3Au4", "space_group": "R-3", "share_of_atoms": 0.7, "formation_energy_eV_per_atom": -0.96, "structure_is_by_analogy": true}, {"formula": "Ho2Au", "space_group": "Pnma", "share_of_atoms": 0.3, "formation_energy_eV_per_atom": -0.733, "structure_is_from": "the Materials Project"}], "energy_above_that_mixture_meV_per_atom": -95}, "measured": ["Measured on HoAu (Pm-3m): volume 22.20 Å³/atom (diffraction)."], "notes_on_the_results": {"notes": ["The formation energy is relative to hcp Ho (with weak ferromagnetic 5d moments in r²SCAN; another order or stacking of that metal may lie slightly lower) and fcc Au.", "Only estimates put some other structures of this formula higher, so one may still be lower. They rest partly on a stored DFT result in VASP's r²SCAN, shifted by a fit to the scale of our DFT code's r²SCAN, and partly on a structure that a learned potential relaxed, and DFT didn't. The nearest are in space groups Pnma and Pm-3m, and are estimated to lie about 15 and 30 meV per atom higher.", "The relaxed crystal is itself among the listed phases, one from the Materials Project, and the Materials Project or the COD lists a sample in its space group.", "Formation energies here have false steps from one lanthanide to the next. The energy above the hull mostly cancels these steps. These calculations overstate the lanthanides' contraction. In our r²SCAN tests against measured cells, insulators' volumes were typically 2% too large with Pr or Nd and 1 to 2% too small with Dy to Tm, against 0.5% too large with Y, La or Lu.", "No lower state came from starting with parallel or opposed spins.", "In r²SCAN the crystal came out without moments, but a metal with much Ho can have a lower state with weak 5d moments, as the element has. Its formation energy, and any height above the hull, would then be slightly too high."]}, "run_times": {"relaxation_and_ground_state": ["The learned potential PET-OMat, first guess at the structure, which DFT may not use (4 atoms): 9 s on 4 vCPUs (AMD EPYC).", "Our DFT code, r²SCAN single point, 11 runs: from 6 s (4 atoms, 420 k-points, spin-polarised, light settings) to 28 s (8 atoms, 192 k-points, spin-polarised, light settings) on 4 vCPUs (AMD EPYC), summing to 2.6 min.", "Our DFT code, r²SCAN relaxation (4 atoms, 420 k-points, 5 steps): 11 s on 4 vCPUs (AMD EPYC).", "Our DFT code, r²SCAN relaxation (4 atoms, 2,160 k-points, 8 steps): 22 s on 16 vCPUs (AMD EPYC).", "Our DFT code, r²SCAN single point with band energies (4 atoms, 480 k-points, bands at 374 k-points): 14 s on 4 vCPUs (AMD EPYC)."]}}